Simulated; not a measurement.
{"formula": "La2RhAg", "space_group": "R-3m", "property": "Bader charges", "method": {"name": "r²SCAN, with Bader's analysis of the density", "program": "our DFT code", "known_error": "In our tests on over 100 crystals, our DFT code's and VASP's mean charges of an element differed by 0.01 e in the median, and by about 0.3 e at most, in perchlorates, where our DFT code's match a calculation with all the electrons."}, "notes": ["A Bader charge is not an oxidation state: in a salt it's usually smaller, and in an alloy it also counts how the atoms share the space.", "Our own script averages the atoms' charges, and gives any maximum of the density on a bond between two like atoms of a non-metal or metalloid to those atoms.", "Electrons between the atoms, as in an electride, count as an atom's unless the density has a maximum there."], "structure": {"cell": {"a": 4.198, "c": 22.475}, "sites": [["La", "6c", 0, 0, 0.2634], ["Rh", "3a", 0, 0, 0], ["Ag", "3b", 0, 0, 0.5]], "relaxed_in": "r²SCAN", "starting_structure": "a calculated one from the Alexandria database"}, "values": {"mean_charges_e": {"La": 1.35, "Rh": -1.69, "Ag": -1.01}, "mean_basin_volumes_Å3": {"La": 24.5, "Rh": 30.4, "Ag": 35.0}}, "ground_state": {"method": "r²SCAN", "program": "our DFT code", "energy_above_hull_meV_per_atom": 63, "magnetic_order": "none"}, "notes_on_the_results": {"notes": ["The remaining notes are on the crystal's structure and ground state.", "The crystal lies 63 meV per atom above another structure of this formula, one built by analogy with a form of La₂CoAg, in space group P2_1/m."]}, "run_times": {"this_property": ["Our DFT code, r²SCAN single point with Bader charges (4 atoms, 2,048 k-points): 45 s on 4 vCPUs (Intel Xeon)."]}}